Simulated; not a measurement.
{"formula": "KZn(BH4)3", "space_group": "R3", "property": "relaxed structure and formation energy", "method": {"name": "r²SCAN", "program": "dft", "known_error": "On compounds other than oxides and halides in our tests, it missed measured formation enthalpies by 0.06 eV per atom and volumes by 1.6% on average. Its competing phases and elements may have used any of our builds. Put on one zero, their energies agreed within 0.13 meV per atom in nine of ten, but about one magnetic run in fifty ended in another state."}, "notes": ["A learned potential took the relaxation's first steps, and DFT finished it. No distortion of lower symmetry was looked for, except any that an order of spins or orbitals brings, so the crystal may be unstable against one.", "The hull is built from a list of measured and predicted phases of these elements, in the same method. Most of those were relaxed by a learned potential and then loosely by DFT, which in a few left the potential's cell as it was.", "The formation energy leaves out zero-point energy, which matters with so much hydrogen.", "A label such as H1 counts that element's sites, in the structure's order.", "The formation energy is relative to bcc K, hcp Zn, α-rhombohedral B and H₂ molecules.", "Our list of phases has no other structure of this formula, so none was compared.", "The gap in r²SCAN is typically 20 to 30% too narrow, by our tests."], "caution": "Some of these results are doubtful; see the notes after them.", "structure": {"cell": {"a": 7.549, "c": 11.835}, "sites": [["K", "3a", 0, 0, -0.0112], ["Zn", "3a", 0, 0, 0.4935], ["B", "9b", 0.0306, 0.3882, 0.1545], ["H", "9b", 0.047, 0.2242, 0.576], ["H", "9b", 0.1171, 0.4401, 0.8441], ["H", "9b", 0.1519, 0.4469, 0.0731], ["H", "9b", 0.1882, 0.4432, 0.4609]], "relaxed_in": "r²SCAN", "before_relaxation": {"source": "a measured one from the Crystallography Open Database", "space_group": "R3", "cell": {"a": 7.629, "c": 10.977}, "sites": [["K", "3a", 0, 0, 0], ["Zn", "3a", 0, 0, 0.4963], ["B", "9b", 0.0233, 0.4075, 0.1545], ["H", "9b", 0.0661, 0.2294, 0.5841], ["H", "9b", 0.1001, 0.404, 0.8451], ["H", "9b", 0.1414, 0.4585, 0.0659], ["H", "9b", 0.2179, 0.4423, 0.4595]]}}, "values": {"formation_energy_eV_per_atom": -0.205, "energy_above_hull_meV_per_atom": 16, "cohesive_energy_eV_per_atom": 3.08, "band_gap_eV": 6.55, "gap_is_direct": false, "least_direct_gap_eV": 6.65, "density_g_per_cm3": 1.27, "volume_Å3_per_atom": 11.45, "magnetic_order": "none", "dimensions_of_bonding": 3, "is_polar": true, "nearest_neighbours_Å": {"B–H": 1.2, "Zn–H": 1.83, "K–H": 2.74}, "neighbours": {"K": "12 H at 2.74 to 3.13 Å", "Zn": "6 H (3 at 1.83 and 3 at 1.85 Å)", "B": "4 H (1 at 1.20, 1 at 1.21 and 2 at 1.25 Å)", "H1 and H3": "1 B at 1.25 Å, 1 Zn at 1.83 to 1.85 Å and 1 K at 3.08 to 3.13 Å", "H2 and H4": "1 B at 1.20 to 1.21 Å and 1 K at 2.74 to 2.79 Å"}, "shortest_distances_of_other_pairs_Å": {"K–B": 3.24}, "lowest_mixture_of_other_formulas": [{"formula": "H2", "share_of_atoms": 0.423}, {"formula": "K2B12H12", "space_group": "Fm-3", "share_of_atoms": 0.306, "formation_energy_eV_per_atom": -0.409, "structure_is_from": "the Materials Project"}, {"formula": "KBH4", "space_group": "P4_2/nmc", "share_of_atoms": 0.212, "formation_energy_eV_per_atom": -0.455, "structure_is_from": "the Materials Project"}, {"formula": "Zn", "share_of_atoms": 0.059}], "energy_above_that_mixture_meV_per_atom": 16}, "measured": ["Measured at 100 K: a = 7.629 Å and c = 10.977 Å (Černý et al., The Journal of Physical Chemistry C, 2011; COD 1507134). The relaxed volume is 5.6% larger. In the measured cell, the relaxed fractional coordinates put every atom but H within 0.19 Å of its measured place, and every H within 0.24 Å. A measured place of H is often rough, above all where it was found with X-rays, which hardly see H and put it too near the atom that it is bonded to.", "Measured: volume 10.85 Å³/atom (100 K, diffraction)."], "notes_on_the_results": {"notes": ["Its volume ends 6% larger and its cell's c ends 8% longer than in the measured structure from which it began, which is beyond the usual error.", "Through its 6 H, Zn shares edges with 3 B. Through its 4 H, B shares an edge with 1 Zn. That count leaves out K.", "No moments survive from a start with parallel spins.", "The band gap is indirect, from the zone-boundary point k = (0, 0, 1.5) to a point near k = (0, 0, 0.61). The least direct gap lies at a point near k = (0, 0, 0.7). Here k is in the reciprocal axes of the conventional cell."]}, "run_times": {"relaxation_and_ground_state": ["r²SCAN single point, 2 runs (17 atoms): 10 s (50 k-points, spin-polarised) and 15 s (200 k-points) on 4 vCPUs (AMD EPYC).", "r²SCAN relaxation (17 atoms, 50 k-points, 9 steps): 25 s on 4 vCPUs (AMD EPYC).", "r²SCAN single point with band energies (17 atoms, 50 k-points, bands at 81 k-points): 7 s on 16 vCPUs (AMD EPYC).", "r²SCAN single point with band energies, 2 runs (17 atoms, 50 k-points): 12 s (bands at 30 k-points) and 14 s (bands at 45 k-points) on 4 vCPUs (AMD EPYC).", "Together these used 6.9 vCPU-minutes."]}}